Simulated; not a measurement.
{"material": "Cu", "space_group": "Fm-3m (225)", "method": "Plane-wave PAW DFT in our DFT code, on a perfect, fully ordered crystal, which may really be disordered, or stable only at another pressure or temperature. The main method, r²SCAN, relaxed it at 0 K within its space group, and searched its primitive cell for a lower electronic or magnetic state. Its Fermi surface is in r²SCAN, PBEsol, LAK (the meta-GGA of Lebeda, Aschebrock and Kümmel) and HSE06, all from that structure and any moments, with no further search. Spin–orbit coupling is left out unless it's named. The interpolated bands were cut into sheets at a row of energies, for a thermal mean at 295 K, and Chambers's formula was summed over the electrons' semiclassical orbits on them, without magnetic breakdown. Except in any section on phonons, the scattering isn't calculated. Every state is assumed to have either the same mean free path λ or the same relaxation time, whose size then cancels from the weak-field Hall coefficient.", "definitions": "The Hall tensor R is that of E = (R B) × J, and is negative for electrons. Its mean is a third of its trace. The Hall density is 1/|eR|, from that mean, and counts the carriers only for a single round pocket. ρλ is the resistivity times an equal path, and its mean is that of the mean conductivity. The Hall mobility is the size of the mean R over the mean resistivity, so in an anisotropic metal it mixes directions. It's left out where the anisotropy is extreme, or puts it above the mobility for every choice of axes. The ballistic conductance is per area of the named plane. x lies along a, y in the plane of a and b, and z at right angles to both.", "tests": "Our tests, as shares of a Hall tensor's largest component (or of 0.5e-10 m³/C, if that is more), for assumed scattering: in the main method, finer meshes and sheets moved about 4,000 metals' tensors at 0 K by a median 0.3%, about one in 100 by over 10%, and the worst by 56%. Our own sum over the triangles stands in for the orbits where the usual sheets failed, where ρλ differs over tenfold between directions, or where the tensors at 0 and 295 K lie very far apart. In PBEsol, VASP with BoltzTraP2 repeated 131 cells of up to 8 atoms within a median 2.5% for equal paths and 5% for equal times, though a tenth were over about 20% off, and the worst 73%. The finer settings moved the mean transverse magnetoresistance at 100 T nm by a median 0.3% of itself and up to 20%, where it's over 0.001%. HSE06's k-mesh is twice as coarse as the others', and neither it nor the phonons' meshes were tested.", "lab_check": "Our Hall coefficients missed their lab check, which was fixed beforehand for equal paths. In 16 nonmagnetic elements at room temperature, the main method's differed from the measured ones by a median 59%, and had the wrong sign in 5 of the 14 that aren't near zero. For equal times they differed by 41%, with one of those signs wrong and another value near zero, and with the phonons' own scattering by 24% (in 15), with none wrong. Most of the measurements were taken at second hand, and one doubtful one was left out.", "series": ["Wiring metals, liners' compounds and the leading candidates: Hall coefficients", "Elemental metals: Hall coefficients"], "with_the_phonons'_scattering": {"method": "The linearised Boltzmann equation was solved at 295 K, at each functional's own 0 K lattice and without spin–orbit coupling, with harmonic phonons and their couplings from density-functional perturbation theory. It leaves out thermal expansion, anharmonicity, defects and all other scattering. The mean free path is ρλ over the resistivity, averaged over three axes.", "by_method": {"r²SCAN": {"Hall_coefficient_1e-10_m3_C": -0.399, "resistivity_uohm_cm": 1.66, "mean_free_path_nm": 39.5, "Hall_mobility_cm2_V_s": 24.0, "cell_lengths_A": [3.576, 3.576, 3.576]}, "PBEsol": {"Hall_coefficient_1e-10_m3_C": -0.389, "resistivity_uohm_cm": 1.62, "mean_free_path_nm": 40.1, "Hall_mobility_cm2_V_s": 24.0, "cell_lengths_A": [3.564, 3.564, 3.564]}, "RPBE": {"Hall_coefficient_1e-10_m3_C": -0.477, "resistivity_uohm_cm": 1.87, "mean_free_path_nm": 37.0, "Hall_mobility_cm2_V_s": 26.0, "cell_lengths_A": [3.673, 3.673, 3.673]}}, "the_resistivity's_lab_check": "This method passed its lab check on elemental metals. At room temperature the main method differed from the measured phonon-limited resistivities of 7 nonmagnetic cubic metals by 8% on average (6 too low), and gave no value for one hexagonal one. In the one magnet, whose scattering by spins it leaves out, it was 55% too low. It differed from less certain values for Ru by 13% on average (all too low)."}, "Hall_coefficient_at_295_K_for_assumed_scattering_1e-10_m3_C": {"r²SCAN": {"equal_mean_free_paths": -0.357, "equal_relaxation_times": -0.452}, "PBEsol": {"equal_mean_free_paths": -0.358, "equal_relaxation_times": -0.453}, "LAK": {"equal_mean_free_paths": -0.35, "equal_relaxation_times": -0.444}, "HSE06": {"equal_mean_free_paths": -0.375, "equal_relaxation_times": -0.472}}, "its_mean_for_equal_paths": {"sign": "All 4 methods with a value have it negative, though they share that assumption.", "range_across_methods_1e-10_m3_C": 0.025, "as_percent_of_their_mean_size": 6.9}, "from_that_mean": {"r²SCAN": {"sign": "as of electrons", "Hall_density_1e22_per_cm3": 17.5, "Hall_density_per_atom": 2.0, "Hall_mobility_for_each_nm_of_path_cm2_V_s": 0.544}, "PBEsol": {"sign": "as of electrons", "Hall_density_1e22_per_cm3": 17.4, "Hall_density_per_atom": 1.99, "Hall_mobility_for_each_nm_of_path_cm2_V_s": 0.546}, "LAK": {"sign": "as of electrons", "Hall_density_1e22_per_cm3": 17.8, "Hall_density_per_atom": 2.04, "Hall_mobility_for_each_nm_of_path_cm2_V_s": 0.532}, "HSE06": {"sign": "as of electrons", "Hall_density_1e22_per_cm3": 16.7, "Hall_density_per_atom": 1.9, "Hall_mobility_for_each_nm_of_path_cm2_V_s": 0.569}}, "by_band_in_r²SCAN_for_equal_paths": {"about": "The bands near the Fermi level, upwards in energy, but for those with next to no part. Two that a screw axis sticks together on a face of the zone count as one.", "bands": [{"percent_of_the_conductivity": 100.0, "part_of_the_mean_Hall_coefficient_1e-10_m3_C": -0.357}]}, "magnetoresistance": {"about": "The rise of the resistivity in a field, in % and to no finer than 0.001, for equal paths. It depends only on the field times the path. A mean is over fields and currents along x, y and z. These values have no lab check.", "transverse_mean": {"r²SCAN": {"100 T nm": 0.027, "1000 T nm": 2.0}, "PBEsol": {"100 T nm": 0.027, "1000 T nm": 2.0}, "LAK": {"100 T nm": 0.027, "1000 T nm": 2.0}, "HSE06": {"100 T nm": 0.028, "1000 T nm": 1.9}}, "longitudinal_mean": {"r²SCAN": {"100 T nm": 0.062, "1000 T nm": 4.7}, "PBEsol": {"100 T nm": 0.063, "1000 T nm": 4.7}, "LAK": {"100 T nm": 0.062, "1000 T nm": 4.8}, "HSE06": {"100 T nm": 0.061, "1000 T nm": 4.4}}}, "Fermi_surface": {"r²SCAN": {"rho_lambda_1e-16_ohm_m2": 6.57, "mean_speed_1e5_m_s": 11.5, "ballistic_conductance_1e15_S_m2": {"(001)": 1.11, "(110)": 1.17, "(111)": 1.12}}, "PBEsol": {"rho_lambda_1e-16_ohm_m2": 6.56, "mean_speed_1e5_m_s": 10.9, "ballistic_conductance_1e15_S_m2": {"(001)": 1.11, "(110)": 1.17, "(111)": 1.11}}, "LAK": {"rho_lambda_1e-16_ohm_m2": 6.58, "mean_speed_1e5_m_s": 11.6, "ballistic_conductance_1e15_S_m2": {"(001)": 1.1, "(110)": 1.17, "(111)": 1.12}}, "HSE06": {"rho_lambda_1e-16_ohm_m2": 6.58, "mean_speed_1e5_m_s": 14.7, "ballistic_conductance_1e15_S_m2": {"(001)": 1.09, "(110)": 1.17, "(111)": 1.13}}}, "at_0_K": {"Hall_coefficient_1e-10_m3_C": {"r²SCAN": {"equal_mean_free_paths": -0.357, "equal_relaxation_times": -0.452}}, "largest_change_of_a_component_with_finer_meshes_and_sheets_in_r²SCAN": {"equal_mean_free_paths": {"1e-10_m3_C": 0.0, "percent_of_the_largest_component": 0.0}, "equal_relaxation_times": {"1e-10_m3_C": 0.0, "percent_of_the_largest_component": 0.0}}}, "second_code": {"method": "VASP 6.6.1's PBEsol bands on the same structure, interpolated by BoltzTraP2 and summed at 295 K by our own code. That interpolation converges slowly where bands cross, so its values on a coarser mesh are given too.", "Hall_coefficient_1e-10_m3_C_from_12402_distinct_k_points": {"equal_mean_free_paths": -0.36, "equal_relaxation_times": -0.455}, "Hall_coefficient_1e-10_m3_C_from_5340_distinct_k_points": {"equal_mean_free_paths": -0.36, "equal_relaxation_times": -0.455}, "largest_difference_from_dft's_PBEsol_as_percent_of_its_largest_component": {"equal_mean_free_paths": 0.4, "equal_relaxation_times": 0.4}}, "structure_in_r²SCAN": {"conventional_cell": {"lengths_A": [3.5757, 3.5757, 3.5757], "angles_deg": [90.0, 90.0, 90.0]}, "primitive_vectors_A": [[0.0, 1.7878, 1.7878], [1.7878, 0.0, 1.7878], [1.7878, 1.7878, 0.0]], "fractional_sites": [["Cu", 0.0, 0.0, 0.0]]}, "run_times": ["r²SCAN relaxation of the crystal, with a search for lower electronic states, in our DFT code (1 atoms): 15 s on 16 vCPUs (AMD EPYC).", "r²SCAN Fermi sheets at 295 K, with their orbits in a magnetic field, in our DFT code (1 atoms): 71 s on 16 vCPUs (Intel Xeon).", "r²SCAN Fermi sheets at 0 K, with their orbits in a magnetic field, in our DFT code, 2 runs (1 atoms): 26 to 35 s each on 16 vCPUs (Intel Xeon).", "PBEsol Fermi sheets at 295 K, with their orbits in a magnetic field, in our DFT code (1 atoms): 63 s on 16 vCPUs (Intel Xeon).", "LAK Fermi sheets at 295 K, with their orbits in a magnetic field, in our DFT code (1 atoms): 61 s on 16 vCPUs (Intel Xeon).", "HSE06 Fermi sheets at 295 K, with their orbits in a magnetic field, in our DFT code (1 atoms): 74 s on 16 vCPUs (Intel Xeon).", "r²SCAN phonons and their Hall coefficient, in our DFT code (1 atoms): 446 s on 32 vCPUs (Intel Xeon).", "PBEsol relaxation of the crystal, with a search for lower electronic states, in our DFT code (1 atoms): 14 s on 16 vCPUs (AMD EPYC).", "PBEsol phonons and their Hall coefficient, in our DFT code (1 atoms): 204 s on 32 vCPUs (Intel Xeon).", "RPBE relaxation of the crystal, with a search for lower electronic states, in our DFT code (1 atoms): 16 s on 16 vCPUs (AMD EPYC).", "RPBE phonons and their Hall coefficient, in our DFT code (1 atoms): 211 s on 32 vCPUs (Intel Xeon)."]}